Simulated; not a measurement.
{"formula": "Ba5AuO", "space_group": "C2/c", "property": "orbital make-up of the electronic states", "method": {"name": "r²SCAN, with Löwdin's projections of the states", "program": "our DFT code", "known_error": "In our tests on 61 crystals, our DFT code and VASP agreed within 0.05 eV on a centre and 1 point on a share nine times in ten, but another choice of orbitals often changes a share by 10 to 60% of itself, and typically moves a centre by 0.1 eV, or by 0.3 for an early metal's d and 0.7 for a metal's p."}, "notes": ["Our DFT code projects the states on free atoms' orbitals, made orthogonal by Löwdin's method, and our own script averages over energy, so counts and shares are approximate.", "The values leave out spin–orbit coupling."], "caution": "Some of these results are doubtful; see the notes after them.", "values": {"filled_shells": null, "shares_at_the_fermi_level_percent": null}, "structure": {"cell": {"a": 12.233, "b": 11.428, "c": 12.099, "beta": 119.88}, "sites": [["Ba", "4e", 0, 0.6651, 0.25], ["Ba", "8f", 0.1012, 0.2867, 0.1615], ["Ba", "8f", 0.1637, 0.0338, 0.4314], ["Au", "4c", 0.25, 0.25, 0], ["O", "4e", 0, 0.1515, 0.25]], "relaxed_in": "r²SCAN", "starting_structure": "a calculated one from the Alexandria database"}, "ground_state": {"method": "r²SCAN", "program": "our DFT code", "energy_above_hull_meV_per_atom": 36, "magnetic_order": "ferromagnetic", "kind_of_order_is_decided_in_this_method": false}, "notes_on_the_results": {"notes": ["A run for this analysis departs from the ground state's: a moment differs by 0.25 μB. So one of the two isn't converged, or they are in different states. For that reason its figures, which follow, don't count as the crystal's values. Filled states per atom, of the shells that this analysis covers, with their centre, and in brackets their mean energies around the 10% and the 90% mark: Ba 5p, 5.9 electrons at −14.62 eV (−14.82 to −14.22); Au 5d, 9.8 electrons at −4.91 eV (−5.03 to −4.80); O 2p, 5.3 electrons at −4.03 eV (−4.35 to −3.73). Energies are from the Fermi level, and states are counted down to −12 eV, or −17 for Ba 5p. A shell may have gaps between its marks, and a little weight in a distant band can pull either one far out.", "A run for this analysis departs from the ground state's: a moment differs by 0.25 μB. So one of the two isn't converged, or they are in different states. For that reason its figures, which follow, don't count as the crystal's values. States at the Fermi level, per eV and per atom of each element: Ba 5d 0.698, Au 5d 0.019 and O 2p 0.053. So the states there are 71% Ba 5d, 1% O 2p and 28% in other orbitals. The d shell of Ba is wide enough to take in part of its neighbours' states, so its share can be too high. All the states, of both spins, per eV and atom: 0.703 at the Fermi level. Below it they average 0.696 over 0.3 eV and 0.612 over 1.5 eV, and above it 0.925 and 1.288. Within 1.5 eV of the Fermi level, and averaged over about 0.1 eV, that density is highest (1.90) at +0.45 eV. It is lowest (0.35) at −1.40 eV.", "The remaining notes are on the crystal's structure and ground state.", "The magnetic order is undecided, since no order with opposed spins was tried. DFT often gives a metal weak moments that the real one lacks, so this one's may not be real."]}, "run_times": {"this_property": ["Our DFT code, r²SCAN single point with density of states, 8 runs (14 atoms, 9×9×9 k-mesh for the density of states, spin-polarised): from 12 min (5×5×5 k-mesh) to 26 min (7×7×7 k-mesh) on 16 vCPUs (AMD EPYC), summing to 2.4 h.", "Of these, the runs added for the analysis of the shells (methods run: r²SCAN) used 19 vCPU-hours.", "Of these, the runs added for the analysis of the Fermi level (methods run: r²SCAN) used 20 vCPU-hours.", "A calculation may also rest on runs that weren't added for it."]}}